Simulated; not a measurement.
{"formula": "NaCa2PuBr8", "space_group": "P2/m", "property": "refractive index and optical absorption", "method": {"name": "r²SCAN+rVV10 by independent particles, moved to HSE06's gap, without excitons, local fields, phonons or spin–orbit coupling", "program": "dft", "known_error": "We have no test on magnets, and in our tests on 54 other crystals with direct gaps over 1.2 eV, it missed the refractive index measured below the gap by 3% on average."}, "notes": ["Spin–orbit coupling, which is left out, splits a partly filled f shell, and may change the gap and this spectrum markedly.", "The onsets share the error of HSE06's gap. We have no test on such magnets, and in our tests on four magnetic dioxides of actinides HSE06 missed the measured gap by 0.3 eV on average.", "Coordinates of k are in the reciprocal axes of the conventional cell.", "The remaining notes are on the crystal's structure and ground state.", "A partly filled 5f shell has several states in r²SCAN, and a calculation can end in one that is up to 0.1 eV per atom above the lowest, with another gap and another ranking of the magnetic orders.", "r²SCAN puts the filled 5f levels of plutonium too high and the empty ones too low, so the real gap may be much wider than r²SCAN's, as it was by 1.5 to 2 eV in our tests of three dioxides.", "With spin–orbit coupling a gap in r²SCAN+rVV10 is usually too narrow, so it needn't be nearer the real one than the gap without.", "r²SCAN+rVV10 can choose the wrong magnetic order, or give one to a crystal that really has none."], "caution": "Some of these results are doubtful; see the notes after them.", "structure": {"cell": {"a": 6.505, "b": 8.665, "c": 6.89, "beta": 90.1}, "sites": [["Na", "1a", 0, 0, 0], ["Ca", "2l", 0.5, 0.2389, 0.5], ["Pu", "1b", 0, 0.5, 0], ["Br", "2m", 0.2566, 0, 0.3418], ["Br", "2n", 0.2567, 0.5, 0.3455], ["Br", "4o", 0.2451, 0.2554, 0.8439]], "relaxed_in": "r²SCAN+rVV10", "starting_structure": "a calculated one from the Alexandria database"}, "values": {"refractive_index_at_long_wavelengths": 1.73, "electronic_permittivity": 2.98, "refractive_index_at_589_nm": 1.75, "refractive_index_at_589_nm_by_polarisation": {"at 37° from c": 1.74, "at 37° from a": 1.74, "along b": 1.77}, "birefringence_at_long_wavelengths": 0.027, "birefringence_at_589_nm": 0.029, "abbe_number": 43, "onset_of_direct_absorption_at_1_per_μm_eV": 4.74, "onset_above_band_gap_eV": 1.36, "onset_of_direct_absorption_at_10_per_μm_eV": 5.86, "direct_absorption_at_589_nm_per_μm": 0, "efficiency_of_an_ideal_solar_cell_0.5_μm_thick_by_direct_absorption_percent": 0.1}, "ground_state": {"method": "r²SCAN+rVV10", "program": "dft", "energy_above_hull_meV_per_atom": 32, "magnetic_order": "ferromagnetic", "kind_of_order_is_decided_in_this_method": false}, "notes_on_the_results": {"notes": ["Every transition is moved up by 2.31 eV, which makes the least direct gap 3.43 eV, as in HSE06. The band gap in HSE06 is 3.38 eV, and without phonons nothing is absorbed between the two.", "The transition across r²SCAN+rVV10's least direct gap, at the zone-boundary point k = (0.5, 0, 0), is forbidden or nearly so: its Kane energy 2|p|²/m is under 0.01 eV. No transition at that point up to 3.0 eV higher has a mean Kane energy of 1 eV.", "Direct absorption that is under 1 per μm, but can still matter in a thick piece, begins at the least direct gap of 3.43 eV.", "Some polarisation reaches 1 per μm at 4.10 eV, and each has done so by 4.72 eV. But they don't all reach it at once until 5.09 eV.", "Up to 10 eV, the mean ε₂, smoothed by 0.1 eV, has peaks of 0.77 at 6.1 eV, 0.93 at 6.7 eV and 4.3 at 9.3 eV.", "The shift exceeds the gap that it corrects, so the strength of the absorption near the edge is uncertain. Where that absorption is strong, the index is uncertain too, even at long wavelengths. In a magnet one shift for all transitions is crude, and those within an ion's own shell, which colour many such crystals, are missing. With Pu, spin–orbit coupling could lower the edge by anything from almost nothing to about 1.2 eV, and no value from this spectrum is corrected for that. If p, d or f levels of Pu form a band edge, spin–orbit coupling mixes them, which can brighten a weak or forbidden transition, though not one that parity forbids, and can shrink the spread between polarisations. r²SCAN+rVV10 misplaces the f levels of Pu, so the transitions from or to them are unreliable.", "The remaining notes are on the crystal's structure and ground state.", "The ground state's moments on plutonium are the spins alone, without the orbital moments that spin–orbit coupling brings. The real moments on plutonium, and their order, may be quite different, or they may vanish.", "The magnetic order is undecided, since the lowest states are too close to rank with confidence."]}, "run_times": {"this_property": ["HSE06 single point with band energies, 2 runs (12 atoms, 24 k-points, bands at 5 k-points, spin-polarised): 6.3 to 33 min each on 16 vCPUs (Intel Xeon).", "PBEsol+U single point, 2 runs (12 atoms, 8 k-points, spin-polarised): 26 to 37 s each on 4 vCPUs (Intel Xeon).", "PBEsol+U search for the lowest filling of the orbitals (12 atoms, 8 k-points, spin-polarised, light settings): 2.2 min on 4 vCPUs (Intel Xeon).", "r²SCAN+rVV10 single point with independent-particle optics, 2 runs (12 atoms, 96 k-points, spin-polarised): 82 s (1 k-point for the optics, 42 empty bands) and 4.5 min (90 empty bands, k·p interpolation between the k-points) on 16 vCPUs (Intel Xeon).", "Together these used 12 vCPU-hours."]}}